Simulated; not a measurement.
{"formula": "Pd2AuIn2", "space_group": "P4/mbm", "property": "electric field gradients and quadrupole couplings", "method": {"name": "r²SCAN", "program": "our DFT code", "known_error": "These runs use's own PAW data, which differ from the ground state's."}, "notes": ["The gradients are for atoms at rest. Vzz is the tensor's principal value of largest size. A coupling is the size of eQVzz/h, for the isotope's tabulated quadrupole moment Q (Stone, IAEA, INDC(NDS)-0833, 2021).", "Spin–orbit coupling is left out, which can move the gradients at and beside Au and In. In our tests it moved some heavy elements' by next to nothing, and Bi's in Bi₂Se₃ by over half."], "caution": "Some of these results are doubtful; see the notes after them.", "values": {"sites": {"Pd": {"Vzz_1e21_V_per_m2": 2.71, "asymmetry": 0.3, "isotope": "105Pd", "quadrupole_coupling_size_MHz": 43.2, "highest_NQR_line_MHz": 12.7}, "Au": {"Vzz_1e21_V_per_m2": 16.9, "asymmetry": 0.0, "Vzz_axis": "along c", "isotope": "197Au", "quadrupole_coupling_size_MHz": 224, "highest_NQR_line_MHz": 112}, "In": {"Vzz_1e21_V_per_m2": 10.8, "asymmetry": 0.77, "isotope": "115In", "quadrupole_coupling_size_MHz": 202, "highest_NQR_line_MHz": 32.0}}}, "structure": {"cell": {"a": 7.393, "c": 3.33}, "sites": [["Pd", "4g", 0.1387, 0.6387, 0], ["Au", "2a", 0, 0, 0], ["In", "4h", 0.3389, 0.8389, 0.5]], "relaxed_in": "r²SCAN", "starting_structure": "a calculated one from the Alexandria database"}, "ground_state": {"method": "r²SCAN", "program": "our DFT code", "energy_above_hull_meV_per_atom": 39, "magnetic_order": "none"}, "notes_on_the_results": {"notes": ["By Löwdin's projections in our DFT code, Au's d orbitals hold 9.74 electrons, and dxy + dx²−y² − (dxz + dyz)/2 − dz² is −0.05, with z along the axis of Vzz. These counts move charge from anions to cations, so they compare only between sites with like neighbours, and to about 0.03 electron. A positive imbalance makes Vzz more positive, but uneven p orbitals, which aren't counted, often outweigh it.", "The gradient at Pd is what is left of large parts that cancel. In our repeats of gradients over 0.3 × 10²¹ V/m² that passed our other checks, our DFT code's and VASP's sizes differed by over a quarter at 3 of 36 sites of Pd.", "The gradient at Au is less sure than the known error says. Those of linear gold(I) were 11 to 38% too small, and those of square-planar gold(III) up to 1.9 mm/s off, most of all where the measured one is near zero.", "At Pd and In, a coarser mesh of k-points may change the gradient by up to a quarter, or by 0.04 × 10²¹ V/m² where it is small.", "The remaining notes are on the crystal's structure and ground state.", "Another structure of this formula, one from Alexandria in space group Cmc2_1, lies 8 meV per atom below the crystal."]}, "run_times": {"this_property": ["Our DFT code, r²SCAN single point with electric field gradients (10 atoms, 2,160 k-points): 1.9 min on 4 vCPUs (Intel Xeon).", "Our DFT code, r²SCAN single point with electric field gradients on a coarser k-mesh as a check (10 atoms, 1,078 k-points): 27 s on 4 vCPUs (Intel Xeon).", "Our DFT code, r²SCAN single point (10 atoms, 500 k-points): 61 s on 4 vCPUs (Intel Xeon).", "Together these used 14 vCPU-minutes."]}}